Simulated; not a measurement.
{"formula": "C16H18ClNO2", "space_group": "P2_1", "property": "relaxed structure and formation energy", "method": {"name": "r²SCAN+rVV10", "program": "dft", "known_error": "On molecular and organic crystals with hydrogen in our tests, none with a Hubbard U, it put 14 formation energies 0.1 eV per atom below their measured enthalpies, and made volumes 5% too small, on average. Its competing phases and elements may have used any of our builds. Put on one zero, their energies agreed within 0.13 meV per atom in nine of ten, but about one magnetic run in fifty ended in another state."}, "notes": ["The hull is built from a list of measured and predicted phases of these elements, in the same method. Most of those were relaxed by a learned potential and then loosely by DFT, which in a few left the potential's cell as it was.", "The formation energy leaves out zero-point energy, which matters with so much hydrogen, and in our tests those of compounds rich in N–H bonds lay 0.06 to 0.19 eV per atom below their measured enthalpies.", "The cohesive energy is relative to free atoms, and not to free molecules.", "An organic compound can lie far above the hull and still keep, since its bonds change only over high barriers.", "The groups are judged by their atoms' distances, and leave out bonds to metals.", "A label such as C1 counts that element's sites, in the structure's order.", "The formation energy is relative to graphite, H₂ molecules, O₂ molecules, N₂ molecules and Cl₂ molecules.", "Our list of phases has no other structure of this formula, so none was compared.", "In a crystal of molecules, the gap in r²SCAN+rVV10 was typically 35 to 45% narrower than by G₀W₀ in our tests."], "values": {"formation_energy_eV_per_atom": -0.2, "energy_above_hull_meV_per_atom": 165, "cohesive_energy_eV_per_atom": 4.86, "band_gap_eV": 4.34, "gap_is_direct": true, "least_direct_gap_eV": 4.34, "density_g_per_cm3": 1.38, "volume_Å3_per_atom": 9.24, "magnetic_order": "none", "covalent_groups_of_non_metals_per_formula_unit": {"C8H12N": 1, "C8H6ClO2": 1}, "dimensions_of_bonding": 0, "is_polar": true, "nearest_neighbours_Å": {"H–N": 1.04, "C–H": 1.08, "C–O": 1.25, "C–C": 1.39, "C–Cl": 1.74}, "neighbours": {"C1, C2, C3, C6, C8, C9, C10, C11 and C12": "1 H at 1.08 to 1.09 Å and 2 C at 1.39 to 1.40 Å (C–C–C 119 to 121°)", "C4": "3 H at 1.09 Å and 1 C at 1.52 Å", "C5 and C14": "3 C at 1.39 to 1.50 Å", "C7": "1 H at 1.09 Å, 1 N at 1.49 Å and 2 C at 1.50 and 1.52 Å", "C13": "2 O at 1.25 and 1.27 Å (124° apart) and 1 C at 1.53 Å", "C15": "2 H at 1.09 and 1.10 Å (106° apart) and 2 C at 1.49 and 1.53 Å (C–C–C 115°)", "C16": "2 C at 1.39 and 1.40 Å (123° apart) and 1 Cl at 1.74 Å", "H1, H2, H3, H4, H5, H6, H7, H8, H9, H10, H11, H12, H13, H17 and H18": "1 C at 1.08 to 1.10 Å", "H14": "1 N at 1.04 Å, facing 1 O at 1.67 Å (N–H···O 155°)", "H15 and H16": "1 N at 1.04 Å, facing 1 O at 1.75 to 1.76 Å (N–H···O 164 to 168°)", "O1 and O2": "1 C at 1.25 to 1.27 Å", "N": "3 H at 1.04 Å and 1 C at 1.49 Å", "Cl": "1 C at 1.74 Å"}, "lowest_mixture_of_other_formulas": [{"formula": "C", "share_of_atoms": 0.355}, {"formula": "CH4", "space_group": "I-43m", "share_of_atoms": 0.329, "formation_energy_eV_per_atom": -0.258, "structure_is_from": "the Materials Project"}, {"formula": "H2O", "space_group": "R-3", "share_of_atoms": 0.158, "formation_energy_eV_per_atom": -1.067, "structure_is_from": "the Materials Project"}, {"formula": "NH4Cl", "space_group": "P-43m", "share_of_atoms": 0.158, "formation_energy_eV_per_atom": -0.706, "structure_is_from": "the Materials Project"}], "energy_above_that_mixture_meV_per_atom": 165}, "structure": {"cell": {"a": 8.845, "b": 5.913, "c": 13.637, "beta": 100.17}, "sites": [["C", "2a", 0.0043, 0, 0.2832], ["C", "2a", 0.0374, 0.6455, 0.7968], ["C", "2a", 0.0782, 0.3017, 0.7105], ["C", "2a", 0.094, 0.6767, 0.0406], ["C", "2a", 0.1602, 0.5926, 0.8726], ["C", "2a", 0.2033, 0.2502, 0.7842], ["C", "2a", 0.1882, 0.7452, 0.9623], ["C", "2a", 0.2277, 0.9344, 0.5452], ["C", "2a", 0.243, 0.3945, 0.8655], ["C", "2a", 0.2948, 0.1371, 0.5237], ["C", "2a", 0.3095, 0.784, 0.613], ["C", "2a", 0.4442, 0.1878, 0.5694], ["C", "2a", 0.4192, 0.2559, 0.1595], ["C", "2a", 0.4598, 0.8298, 0.6598], ["C", "2a", 0.4529, 0.1691, 0.2669], ["C", "2a", 0.4759, 0.5337, 0.3641], ["H", "2a", -0.0274, 0.6738, 0.0072], ["H", "2a", 0.0275, 0.2998, 0.1984], ["H", "2a", 0.0456, 0.1873, 0.6483], ["H", "2a", 0.102, 0.0405, 0.3403], ["H", "2a", 0.1113, 0.8934, 0.5097], ["H", "2a", 0.1107, 0.7972, 0.1023], ["H", "2a", 0.1286, 0.5081, 0.0688], ["H", "2a", 0.1586, 0.9177, 0.9374], ["H", "2a", 0.2322, 0.2579, 0.4719], ["H", "2a", 0.2702, 0.0981, 0.7794], ["H", "2a", 0.2568, 0.627, 0.6308], ["H", "2a", 0.3357, 0.3466, 0.9251], ["H", "2a", 0.3431, 0.1213, 0.2873], ["H", "2a", 0.3583, 0.8905, 0.0614], ["H", "2a", 0.3944, 0.6111, 0.0493], ["H", "2a", 0.4201, 0.8033, 0.9588], ["H", "2a", 0.4817, 0.5122, 0.7347], ["H", "2a", 0.4987, 0.344, 0.5533], ["O", "2a", 0.3208, 0.151, 0.099], ["O", "2a", 0.5039, 0.9222, 0.8636], ["N", "2a", 0.3527, 0.757, 0.0107], ["Cl", "2a", 0.2873, 0.5987, 0.3102]], "relaxed_in": "r²SCAN+rVV10", "before_relaxation": {"source": "a measured one from the Crystallography Open Database", "space_group": "P2_1", "cell": {"a": 9.104, "b": 6.101, "c": 14.079, "beta": 102.46}, "sites": [["C", "2a", 0.006, 0, 0.2725], ["C", "2a", 0.038, 0.6372, 0.8069], ["C", "2a", 0.0726, 0.3113, 0.7201], ["C", "2a", 0.112, 0.6598, 0.0485], ["C", "2a", 0.1589, 0.5827, 0.881], ["C", "2a", 0.1938, 0.2552, 0.7928], ["C", "2a", 0.1944, 0.7295, 0.9694], ["C", "2a", 0.2192, 0.9453, 0.5491], ["C", "2a", 0.2359, 0.39, 0.8737], ["C", "2a", 0.2884, 0.1307, 0.5255], ["C", "2a", 0.2975, 0.7971, 0.616], ["C", "2a", 0.4352, 0.1702, 0.5677], ["C", "2a", 0.4426, 0.2479, 0.1608], ["C", "2a", 0.4468, 0.8327, 0.6604], ["C", "2a", 0.4685, 0.173, 0.2669], ["C", "2a", 0.4876, 0.5215, 0.366], ["H", "2a", 0.0057, 0.6576, 0.022], ["H", "2a", 0.0141, 0.267, 0.1896], ["H", "2a", 0.0441, 0.2211, 0.666], ["H", "2a", 0.0891, 0.036, 0.3211], ["H", "2a", 0.119, 0.9187, 0.52], ["H", "2a", 0.1339, 0.762, 0.1015], ["H", "2a", 0.1449, 0.5161, 0.0715], ["H", "2a", 0.1608, 0.8778, 0.9486], ["H", "2a", 0.2352, 0.2296, 0.4807], ["H", "2a", 0.2474, 0.1275, 0.7878], ["H", "2a", 0.249, 0.672, 0.6313], ["H", "2a", 0.3165, 0.3503, 0.9233], ["H", "2a", 0.3716, 0.1449, 0.2825], ["H", "2a", 0.3757, 0.851, 0.0561], ["H", "2a", 0.3876, 0.6154, 0.0446], ["H", "2a", 0.4094, 0.7621, 0.9674], ["H", "2a", 0.4765, 0.5357, 0.7266], ["H", "2a", 0.4829, 0.2957, 0.552], ["O", "2a", 0.3604, 0.1289, 0.0996], ["O", "2a", 0.494, 0.9131, 0.8603], ["N", "2a", 0.3583, 0.7406, 0.0138], ["Cl", "2a", 0.2993, 0.5764, 0.3148]]}}, "measured": ["Measured at an unlisted temperature: a = 9.104 Å, b = 6.101 Å, c = 14.079 Å and β = 102.46° (Adalder and Dastidar, Crystal Growth & Design, 2014; COD 4510414). The relaxed volume is 8.1% smaller. In the measured cell, the relaxed fractional coordinates put the farthest atom 0.37 Å from its measured place."], "notes_on_the_results": {"notes": ["DFT reaches this structure both by itself and after a learned potential has taken the relaxation's first steps. No distortion of lower symmetry was looked for, except any that an order of spins or orbitals brings, so the crystal may be unstable against one.", "Its volume ends 8% smaller than in the measured structure from which it began. The calculation leaves out thermal and zero-point expansion.", "The strongest bonds, judged by their lengths, form separate C₈H₁₂N and C₈H₆O₂Cl groups, and the shortest contact between those is H–O at 1.67 Å. Between atoms other than H it is O–N at 2.66 Å.", "No moments survive from a start with parallel spins.", "The band gap is direct, at a point near k = (0.1, 0, −0.43). Here k is in the reciprocal axes of the conventional cell."]}, "run_times": {"relaxation_and_ground_state": ["The learned potential PET-MAD, first guess at the structure, which DFT may not use (76 atoms): 41 s on 4 vCPUs (AMD EPYC).", "r²SCAN+rVV10 single point, 2 runs (76 atoms, spin-polarised): 28 s (12 k-points) and 35 s (18 k-points) on 16 vCPUs (Intel Xeon).", "r²SCAN+rVV10 relaxation, 4 runs (76 atoms): from 32 s (12 k-points, 11 steps) to 69 s (18 k-points, 13 steps) on 16 vCPUs (Intel Xeon), summing to 3.4 min.", "r²SCAN+rVV10 single point with band energies, 3 runs (76 atoms, 18 k-points): from 22 s (bands at 20 k-points) to 45 s (bands at 48 k-points) on 16 vCPUs, summing to 95 s.", "Together these used 99 vCPU-minutes."]}}